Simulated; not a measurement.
{"formula": "Cs2CrBr2Cl2", "space_group": "Cmce", "property": "effective masses", "method": {"name": "r²SCAN+U+rVV10 without spin–orbit coupling or phonons, as the bare bands' conductivity masses, averaged over each edge's carriers at 300 K", "program": "The DFT code and BoltzTraP2 26.3.1"}, "notes": ["A carrier's mass is the harmonic mean over directions.", "The distance to the next band is the least at one k-point, among the states within 0.1 eV of the edge.", "A density-of-states mass is that of one band with both spins which would hold as many carriers.", "The moments are held in their order, which a real crystal may have lost at 300 K. Another order, even of nearly the same energy, can halve or double a heavy mass.", "These masses can depend strongly on the U, and with the same U two codes differed by a quarter in one of our tests. Real carriers in such a crystal may hop as small polarons, which are left out.", "Coordinates of k are in the reciprocal axes of the conventional cell.", "The remaining notes are on the crystal's structure and ground state.", "In our tests on five chlorides and bromides, the gap in r²SCAN with a U was up to 1.5 eV too narrow.", "r²SCAN+U+rVV10 can choose the wrong magnetic order, or give one to a crystal that really has none."], "caution": "Some of these results are doubtful; see the notes after them.", "structure": {"cell": {"a": 17.071, "b": 7.387, "c": 7.387}, "sites": [["Cs", "8d", 0.3631, 0, 0], ["Cr", "4a", 0, 0, 0], ["Br", "8d", 0.1519, 0, 0], ["Cl", "8f", 0, 0.2294, 0.2294]], "relaxed_in": "r²SCAN+U+rVV10 (U = 1 eV on Cr)", "starting_structure": "a calculated one, made by putting other elements into a structure from the Materials Project or the Crystallography Open Database and relaxing it with the learned potential PET-OMat"}, "values": {"electron_mass_mₑ": 3.1, "electron_masses_by_direction_mₑ": {"along c": 2.2, "along b": 3.1, "along a": 5.6}, "electron_density_of_states_mass_mₑ": 5.1, "effective_density_of_conduction_states_at_300_K_per_cm3": 2.9e+20, "conduction_bottom_at": "near k = (0, 0.57, 0)", "distance_to_the_next_conduction_band_of_its_spin_eV": 0.0, "distance_to_the_conduction_bottom_of_the_other_spin_eV": 2.02, "hole_mass_mₑ": 2.1, "hole_masses_by_direction_mₑ": {"along b": 1.4, "along c": 1.4, "along a": 37}, "hole_density_of_states_mass_mₑ": 5.8, "effective_density_of_valence_states_at_300_K_per_cm3": 3.5e+20, "valence_top_at": "near k = (1, 0.33, 0)", "distance_to_the_next_valence_band_of_its_spin_eV": 0.05, "distance_to_the_valence_top_of_the_other_spin_eV": 1.83}, "ground_state": {"method": "r²SCAN+U+rVV10", "program": "dft", "energy_above_hull_meV_per_atom": 0, "magnetic_order": "ferromagnetic", "kind_of_order_is_decided_in_this_method": false}, "notes_on_the_results": {"notes": ["HSE06 puts the valence top near k = (0.95, 0.1, 0.26), so the holes' masses may differ from these.", "The gap of these bands, 1.61 eV, is well under HSE06's, 3.19, but HSE06 can overstate the gaps of such compounds, so either may be the nearer.", "The remaining notes are on the crystal's structure and ground state.", "The magnetic order is undecided, since the lowest states are too close to rank with confidence.", "The gap depends on the order: in r²SCAN+U+rVV10 and on the same k-points, another state, with opposed spins and no net moment, has a gap that is 0.05 eV wider."], "on_the_method": {"known_error": "We have no test on magnets or on bands as narrow as its electrons', whose masses depend strongly on the functional and the U, and whose real carriers often hop as small polarons."}}, "run_times": {"this_property": ["r²SCAN+U+rVV10 single point with band energies, 7 runs (14 atoms, 96 k-points, spin-polarised): from 14 s (bands at 2 k-points) to 2.5 min (bands at 320 k-points) on 16 vCPUs, summing to 7.3 min.", "BoltzTraP2, band interpolation and Boltzmann transport (14 atoms, 4 bands, 674 irreducible k-points): 13 s on 4 vCPUs (AMD EPYC).", "Together these used 2.0 vCPU-hours."]}}